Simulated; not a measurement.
{"formula": "Nd2NiMnO6", "space_group": "P2_1/c", "property": "effective masses", "method": {"name": "r²SCAN+U without spin–orbit coupling or phonons, as the bare bands' conductivity masses, averaged over each edge's carriers at 300 K", "program": "Our DFT code and BoltzTraP2 26.3.1", "known_error": "We have no test on magnets, whose masses depend strongly on the functional and the U."}, "notes": ["A carrier's mass is the harmonic mean over directions.", "The distance to the next band is the least at one k-point, among the states within 0.1 eV of the edge.", "A density-of-states mass is that of one band with both spins which would hold as many carriers.", "Real 4f levels, which are left out, can lie within the gap, and then take the place of a band edge.", "The moments are held in their order, which a real crystal may have lost at 300 K. Another order, even of nearly the same energy, can halve or double a heavy mass.", "These masses can depend strongly on the U, and with the same U two codes differed by a quarter in one of our tests. Real carriers in such a crystal may hop as small polarons, which are left out.", "Coordinates of k are in the reciprocal axes of the conventional cell.", "The remaining notes are on the crystal's structure and ground state.", "Nd is calculated as trivalent, with its 4f electrons held in the core, so their moment and levels are left out. Its PAW file is pslibrary's, regenerated with an added f projector that was set by agreement with VASP.", "In our tests on oxides, the gap in r²SCAN with a U missed measured ones by 0.5 eV on average, and was about as often too wide as too narrow.", "r²SCAN+U can choose the wrong magnetic order, or give one to a crystal that really has none."], "caution": "Some of these results are doubtful; see the notes after them.", "structure": {"cell": {"a": 5.414, "b": 5.501, "c": 9.401, "beta": 125.2}, "sites": [["Nd", "4e", 0.2392, 0.0467, 0.7495], ["Ni", "2a", 0, 0, 0], ["Mn", "2d", 0.5, 0, 0.5], ["O", "4e", 0.1792, 0.2037, 0.4586], ["O", "4e", 0.2549, 0.7202, 0.457], ["O", "4e", 0.3373, 0.0168, 0.2586]], "relaxed_in": "r²SCAN+U (U = 2.4 eV on Ni and 1.7 eV on Mn)", "starting_structure": "a calculated one from the Materials Project"}, "values": {"electron_mass_mₑ": 1.6, "electron_masses_by_direction_mₑ": {"normal to the ab plane": 1.4, "along b": 1.6, "along a": 2.1}, "electron_density_of_states_mass_mₑ": 2.0, "effective_density_of_conduction_states_at_300_K_per_cm3": 7e+19, "conduction_bottom_at": "zone-boundary point k = (0.5, 0.5, −0.5)", "distance_to_the_next_conduction_band_of_its_spin_eV": 0.0, "distance_to_the_conduction_bottom_of_the_other_spin_eV": 0.96, "hole_mass_mₑ": 1.2, "hole_masses_by_direction_mₑ": {"along b": 1.0, "along a": 1.0, "normal to the ab plane": 1.7}, "hole_density_of_states_mass_mₑ": 1.8, "effective_density_of_valence_states_at_300_K_per_cm3": 6.1e+19, "valence_top_at": "zone-boundary point k = (0.5, 0, −1)", "distance_to_the_next_valence_band_of_its_spin_eV": 0.0, "distance_to_the_valence_top_of_the_other_spin_eV": 0.51}, "ground_state": {"method": "r²SCAN+U", "program": "our DFT code", "energy_above_hull_meV_per_atom": 0, "magnetic_order_without_4f_moments": "ferromagnetic"}, "notes_on_the_results": {"notes": ["Two bands of one spin meet at the conduction bottom."]}, "run_times": {"this_property": ["Our DFT code, r²SCAN+U single point with band energies, 6 runs (20 atoms, 192 k-points, spin-polarised): from 30 s (bands at 49 k-points) to 72 s (bands at 320 k-points) on 16 vCPUs (AMD EPYC), summing to 5.4 min.", "BoltzTraP2, band interpolation and Boltzmann transport (20 atoms, 8 bands, 639 irreducible k-points): 44 s on 4 vCPUs (AMD EPYC).", "Together these used 90 vCPU-minutes."]}}